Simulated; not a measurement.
{"formula": "ZnAl2Te4", "space_group": "P-42m", "property": "large polarons", "method": {"name": "r²SCAN+rVV10, by Fröhlich's model and Feynman's solution of it, from the band masses, the Born charges and the vibrations at Γ, with the response to a field in r²SCAN", "program": "dft", "known_error": "In our tests on six simple semiconductors and halides, the electrons' coupling lay within 20% of the value that follows from measurements in five (listed by Devreese, arXiv:cond-mat/0004497) and was half of it in CuCl (whose measured phonon we took from memory), and holes, edges of d or f bands and compounds of Pb, Bi or Po weren't tested."}, "notes": ["Spin–orbit coupling is left out. Where an edge is made of the levels of Te, other than s levels, it can change that carrier's mass severalfold, and the other values change with the mass.", "Masses are in electron masses, at the polar phonons' energy from each band edge, and α is the Fröhlich coupling. The model leaves out short-range forces, which can trap a carrier whatever its α.", "Here k is in the reciprocal vectors of the cell that is given.", "The remaining notes are on the crystal's structure and ground state.", "The gap in r²SCAN+rVV10 is typically 20 to 30% too narrow, by our tests.", "With spin–orbit coupling a gap in r²SCAN+rVV10 is usually too narrow, so it needn't be nearer the real one than the gap without."], "caution": "The crystal's structure or ground state is in some doubt; see the notes after the results.", "values": {"electron_frohlich_coupling": 0.474, "electron_polaron_binding_meV": 14, "electron_polaron_mass_m_e": 0.44, "hole_frohlich_coupling": 0.612, "hole_polaron_binding_meV": 18, "hole_polaron_mass_m_e": 0.61, "mean_longitudinal_polar_phonon_meV": 29}, "structure": {"cell": {"a": 5.91, "c": 6.054}, "sites": [["Zn", "1a", 0, 0, 0], ["Al", "2f", 0.5, 0, 0.5], ["Te", "4n", 0.2668, 0.2668, 0.235]], "relaxed_in": "r²SCAN+rVV10", "starting_structure": "a calculated one from the Alexandria database"}, "ground_state": {"method": "r²SCAN+rVV10", "program": "dft", "energy_above_hull_meV_per_atom": 6, "magnetic_order": "none"}, "notes_on_the_results": {"notes": ["ε∞ is 7.42 and ε₀ is 9.86, and 1/ε∞ − 1/ε₀, as a mean over directions, is 0.0333. The longitudinal polar modes that screen most lie between 10 and 46 meV. One mean stands for them only roughly.", "Electrons, at Γ: the conductivity mass is 0.40, and α uses ⟨√m⟩² = 0.42. Summed over the polar modes, α is 0.47, and with a mean phonon of 30 meV the length √(ħ/2mω) is 17.4 Å. The polaron is bound by 14.2 meV, and its mass is 0.44. Another valley at A, 0.12 eV further from the gap, is left out.", "Holes, at a point near k = (0.12, 0.12, 0): the conductivity mass is 0.52, and α uses ⟨√m⟩² = 0.69. Summed over the polar modes, α is 0.61, and with a mean phonon of 30 meV the length √(ħ/2mω) is 13.6 Å. The polaron is bound by 18.2 meV, and its mass is 0.61. With the band's anisotropy, the coupling is taken to add to the polaron's mass as α = 0.86 would in a round band. By direction and band, the masses run from about 0.22 to 3.0 or more, so one mass stands for them only roughly.", "The remaining notes are on the crystal's structure and ground state.", "The crystal lies 6 meV per atom above another structure of this formula, a measured one (COD 1537369) in space group I-4."]}, "run_times": {"this_property": ["r²SCAN+rVV10 finite-difference Γ-point phonons with their ground state (7 atoms, 5×5×5 k-mesh): 25 s on 16 vCPUs (AMD EPYC).", "r²SCAN DFPT permittivity and Born charges with their ground state (7 atoms, 5×5×5 k-mesh, further k-points of its own for the field's response): 38 s on 16 vCPUs (Intel Xeon).", "r²SCAN+rVV10 single point with band energies, 6 runs (7 atoms, 48 k-points): from 4 s (bands at 1 k-point) to 24 s (bands at 91 k-points) on 4 vCPUs, summing to 81 s.", "Together these used 22 vCPU-minutes."]}}